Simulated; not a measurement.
{"formula": "Ba3LaY2Cu6O14", "space_group": "Fmm2", "property": "electric field gradients and quadrupole couplings", "method": {"name": "r²SCAN", "program": "dft", "known_error": "In our tests on 74 crystals, none a known magnet or with a U, 83 quadrupole couplings lay typically 10% from the measured ones, but small ones can be far off, and in four salts with nearly degenerate d orbitals Fe's Mössbauer splittings were mostly 1.6 to 3 times too large."}, "notes": ["The gradients are for atoms at rest. Vzz is the tensor's principal value of largest size. A coupling is the size of eQVzz/h, for the isotope's tabulated quadrupole moment Q (Stone, IAEA, INDC(NDS)-0833, 2021). A site's number counts its element's sites in the structure's order.", "The gradients are those of the magnetic state, whose order, uneven filling of the orbitals or slight distortion can give a site a gradient or an asymmetry that the structure's symmetry forbids. Where it makes a site's atoms differ, the largest is given. An NQR line leaves out the hyperfine field of that order, which would split it.", "The remaining notes are on the crystal's structure and ground state.", "Without a U, r²SCAN can turn an insulating oxide or halide with moments into a metal.", "r²SCAN can give a metal moments that are too large, or that the real one lacks, and can choose the wrong order."], "caution": "Some of these results are doubtful; see the notes after them.", "values": {"sites": {"Ba1": {"Vzz_1e21_V_per_m2": 15.1, "asymmetry": 0.44, "isotope": "137Ba", "quadrupole_coupling_size_MHz": 86.2, "highest_NQR_line_MHz": 44.5}, "Ba2": {"Vzz_1e21_V_per_m2": 12.6, "asymmetry": 0.89, "isotope": "137Ba", "quadrupole_coupling_size_MHz": 72.1, "highest_NQR_line_MHz": 40.5}, "Ba3": {"Vzz_1e21_V_per_m2": -7.86, "asymmetry": 0.87, "isotope": "137Ba", "quadrupole_coupling_size_MHz": 44.9, "highest_NQR_line_MHz": 25.1}, "La": {"Vzz_1e21_V_per_m2": 5.19, "asymmetry": 0.36, "isotope": "139La", "quadrupole_coupling_size_MHz": 25.9, "highest_NQR_line_MHz": 5.47}, "Y1": {"Vzz_1e21_V_per_m2": 6.12, "asymmetry": 0.2}, "Y2": {"Vzz_1e21_V_per_m2": -4.54, "asymmetry": 0.51}, "Cu1": {"Vzz_1e21_V_per_m2": 5.52, "asymmetry": 0.02, "Vzz_axis": "towards a neighbouring O", "isotope": "63Cu", "quadrupole_coupling_size_MHz": 29.4, "highest_NQR_line_MHz": 14.7}, "Cu2": {"Vzz_1e21_V_per_m2": -7.24, "asymmetry": 0.13, "Vzz_axis": "along c", "isotope": "63Cu", "quadrupole_coupling_size_MHz": 38.5, "highest_NQR_line_MHz": 19.3}, "Cu3": {"Vzz_1e21_V_per_m2": -6.45, "asymmetry": 0.25, "Vzz_axis": "along c", "isotope": "63Cu", "quadrupole_coupling_size_MHz": 34.3, "highest_NQR_line_MHz": 17.3}, "O1": {"Vzz_1e21_V_per_m2": 11.7, "asymmetry": 0.34, "isotope": "17O", "quadrupole_coupling_size_MHz": 7.22, "highest_NQR_line_MHz": 2.12}, "O2": {"Vzz_1e21_V_per_m2": 9.95, "asymmetry": 0.6, "isotope": "17O", "quadrupole_coupling_size_MHz": 6.16, "highest_NQR_line_MHz": 1.74}, "O3": {"Vzz_1e21_V_per_m2": 9.59, "asymmetry": 0.32, "isotope": "17O", "quadrupole_coupling_size_MHz": 5.94, "highest_NQR_line_MHz": 1.75}, "O4": {"Vzz_1e21_V_per_m2": 9.68, "asymmetry": 0.35, "isotope": "17O", "quadrupole_coupling_size_MHz": 5.99, "highest_NQR_line_MHz": 1.76}, "O5": {"Vzz_1e21_V_per_m2": 15.6, "asymmetry": 0.43, "isotope": "17O", "quadrupole_coupling_size_MHz": 9.66, "highest_NQR_line_MHz": 2.8}, "O6": {"Vzz_1e21_V_per_m2": 10.2, "asymmetry": 0.21, "isotope": "17O", "quadrupole_coupling_size_MHz": 6.33, "highest_NQR_line_MHz": 1.88}, "O7": {"Vzz_1e21_V_per_m2": 10.6, "asymmetry": 0.2, "isotope": "17O", "quadrupole_coupling_size_MHz": 6.56, "highest_NQR_line_MHz": 1.95}}}, "structure": {"cell": {"a": 7.59, "b": 7.774, "c": 23.105}, "sites": [["Ba", "4a", 0, 0, 0], ["Ba", "4a", 0, 0, 0.1852], ["Ba", "4a", 0, 0, 0.5023], ["La", "4a", 0, 0, 0.6845], ["Y", "4a", 0, 0, 0.3444], ["Y", "4a", 0, 0, 0.8415], ["Cu", "8b", 0.25, 0.25, 0.0947], ["Cu", "8b", 0.25, 0.25, 0.2704], ["Cu", "8b", 0.25, 0.25, 0.4128], ["O", "8b", 0.25, 0.25, 0.0149], ["O", "8b", 0.25, 0.25, 0.1748], ["O", "8c", 0, 0.2186, 0.7725], ["O", "8c", 0, 0.2435, 0.3997], ["O", "8d", 0.2166, 0, 0.6004], ["O", "8d", 0.2693, 0, 0.7801], ["O", "8d", 0.2419, 0, 0.9045]], "relaxed_in": "r²SCAN", "starting_structure": "a calculated one from the Materials Project"}, "ground_state": {"method": "r²SCAN", "program": "dft", "energy_above_hull_meV_per_atom": 13, "magnetic_order": "antiferromagnetic"}, "notes_on_the_results": {"notes": ["By Löwdin's projections, Cu1's d orbitals hold 9.30 electrons, and dxy + dx²−y² − (dxz + dyz)/2 − dz² is +0.19, with z along the axis of Vzz; Cu2's d orbitals hold 9.31 electrons, and dxy + dx²−y² − (dxz + dyz)/2 − dz² is −0.46, with z along the axis of Vzz; Cu3's d orbitals hold 9.32 electrons, and dxy + dx²−y² − (dxz + dyz)/2 − dz² is −0.47, with z along the axis of Vzz. These counts move charge from anions to cations, so they compare only between sites with like neighbours, and to about 0.03 electron. A positive imbalance makes Vzz more positive, but uneven p orbitals, which aren't counted, often outweigh it.", "At Ba1, Ba2, Ba3, La, Y1, Y2, O1, O2, O3, O4, O5, O6 and O7, a coarser mesh of k-points may change the gradient by up to a quarter, or by 0.04 × 10²¹ V/m² where it is small.", "Where the asymmetry is near 1, Vzz's sign and axis say little."]}, "run_times": {"this_property": ["r²SCAN single point with electric field gradients, 2 runs (26 atoms, spin-polarised): 3.4 min (189 k-points) and 5.6 min (384 k-points) on 16 vCPUs (AMD EPYC).", "r²SCAN single point (26 atoms, 243 k-points, spin-polarised): 5.8 min on 16 vCPUs (AMD EPYC).", "Together these used 4.0 vCPU-hours."]}}